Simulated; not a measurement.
{"formula": "Hf3Mn8Al", "space_group": "P3m1", "property": "magnetic ground state among collinear orders", "method": {"name": "r²SCAN", "program": "dft", "known_error": "On metals of V to Ni other than oxides and halides in our tests, it told rightly whether a magnet has a net moment or is an antiferromagnet in 82 of 96, made strong magnets' net moments 14% too large on average, and gave moments to 13 of 22 that have no magnetic order. Its competing phases and elements may have used any of our builds. Put on one zero, their energies agreed within 0.13 meV per atom in nine of ten, but about one magnetic run in fifty ended in another state."}, "notes": ["The moments are spins alone, and a site's is that within a sphere whose radius is about 0.4 of its atom's shortest bond.", "A label such as Hf1 counts that element's sites, in the structure's order.", "The values with spin–orbit coupling rest on a further run, with no atom moved and the spins started along c. All the others leave it out.", "Plain r²SCAN's moments in the antiferromagnetic metals that we tested were about right where the measured ones are large, but 1 to 2 μB too high where those are about 2 μB or less. Plain r²SCAN also gives moments, small or large, to many metals that have no magnetic order.", "r²SCAN's large moments on Mn made several metals' volumes over 5% too large in our tests."], "caution": "Some of these results are doubtful; see the notes after them.", "structure": {"cell": {"a": 5.094, "c": 8.132}, "sites": [["Hf", "1a", 0, 0, 0], ["Hf", "1a", 0, 0, 0.3653], ["Hf", "1b", "1/3", "2/3", 0.5137], ["Mn", "1c", "2/3", "1/3", 0.4345], ["Mn", "1c", "2/3", "1/3", 0.9352], ["Mn", "3d", 0.495, 0.505, 0.1853], ["Mn", "3d", 0.8382, 0.1618, 0.6888], ["Al", "1b", "1/3", "2/3", 0.8774]], "relaxed_in": "r²SCAN", "starting_structure": "a calculated one, made by putting other elements into a structure from the Materials Project or the Crystallography Open Database and relaxing it with the learned potential PET-OMat"}, "values": {"magnetic_order": "antiferromagnetic", "kind_of_order_is_decided_in_this_method": true, "net_moment_μB_per_formula_unit": 0.0, "site_moments_μB": {"Hf1": [0.2, -0.2], "Hf2": [0.17, -0.17], "Hf3": [0.21, -0.21], "Mn1": [3.03, -3.03], "Mn2": [3.08, -3.08], "Mn3": [2.96, -2.96, 2.88, -2.88], "Mn4": [3.01, -3.01, 2.88, -2.88]}, "with_spin_orbit": {"sizes_of_spin_moments_μB": {"Hf": 0.19, "Mn": {"from": 2.88, "to": 3.08}}}, "without_it_on_the_same_k_points": {"sizes_of_spin_moments_μB": {"Hf": 0.19, "Mn": {"from": 2.88, "to": 3.08}}}, "list_of_orders": [{"order": "the ground state's order (spins opposed in 2/3 of the Mn3–Mn3 pairs at 2.47 Å, 2/3 of the Mn4–Mn4 pairs at 2.47 Å, all of the Mn2–Mn4 pairs at 2.52 Å and all of the Mn1–Mn3 pairs at 2.54 Å)", "energy_meV_per_magnetic_atom": -259}, {"order": "spins opposed in 2/3 of the Mn3–Mn3 pairs at 2.47 Å, 2/3 of the Mn4–Mn4 pairs at 2.47 Å, 2/3 of the Mn2–Mn4 pairs at 2.52 Å and 2/3 of the Mn1–Mn3 pairs at 2.54 Å", "energy_meV_per_magnetic_atom": -209}, {"order": "spins opposed in 2/3 of the Mn3–Mn3 pairs at 2.47 Å, 2/3 of the Mn4–Mn4 pairs at 2.47 Å, 2/3 of the Mn2–Mn4 pairs at 2.52 Å and 1/3 of the Mn1–Mn3 pairs at 2.54 Å", "energy_meV_per_magnetic_atom": -198}, {"order": "parallel spins on Mn1, Mn2, Mn3 and Mn4 with Hf1, Hf2 and Hf3 opposed", "energy_meV_per_magnetic_atom": 0}]}, "ground_state": {"method": "r²SCAN", "program": "dft", "energy_above_hull_meV_per_atom": 35}, "notes_on_the_results": {"notes": ["By their coarse meshes of k-points, the list's energies can be several meV off.", "Spins are opposed in 2/3 of the Mn3–Mn3 pairs at 2.47 Å and in 2/3 of the Mn4–Mn4 pairs at 2.47 Å.", "This is the lowest state found from 68 collinear starts. The list's distances and energies, per Mn, are from rougher runs with fewer k-points, on one structure close to the final one. With the two compared states relaxed and with the full k-points, this state lies 228 meV per Mn below the state whose large Mn spins are parallel. The list leaves out further states, from −194 up.", "By our own fit to the orders' energies, the couplings compete. So a non-collinear order, which this search leaves out, is likely to be lower.", "In its magnetic order, a distortion strains the crystal by up to 1.4% and shifts atoms by up to 0.06 Å, which is averaged out in the structure that is given."]}}